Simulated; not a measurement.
{"formula": "Tl2Ra2Ca3Cu4O12", "space_group": "I4/mmm", "property": "magnetic ground state among collinear orders", "method": {"name": "r²SCAN+U (U = 3 eV on Cu)", "program": "dft", "known_error": "It can choose the wrong order, or give one to a crystal that really has none, and on three antiferromagnets of divalent Cu in our tests, r²SCAN with a U made the strongest coupling 1.3 to 1.9 times the measured one."}, "notes": ["The moments are spins alone, and a site's is that within a sphere whose radius is about 0.4 of its atom's shortest bond.", "A label such as Cu1 counts that element's sites, in the structure's order.", "The values with spin–orbit coupling rest on a further run, with no atom moved and the spins started along c. All the others leave it out.", "Nearly all the compounds of Ra from which the hull is built are copies of like elements' compounds, so a missing competing phase is likelier than usual.", "The ground state's band edges weren't searched for again with spin–orbit coupling, so its gap with that may be too wide. The ground state's two gaps alone don't show whether spin–orbit coupling has inverted the bands.", "In our tests on ten oxides and oxychlorides of divalent Cu, the gap in r²SCAN with a U missed measured ones by 0.4 eV on average, and was from 1.0 too narrow to 0.4 too wide.", "Where Cu is beyond divalent, the gap and the moments can be false: r²SCAN with a U gave both to LaCuO₃, whose films are paramagnetic metals (Wang et al., arXiv:2504.07369, 2025)."], "caution": "Some of these results are doubtful; see the notes after them.", "values": {"magnetic_order": "antiferromagnetic", "kind_of_order_is_decided_in_this_method": true, "net_moment_μB_per_formula_unit": 0.0, "site_moments_μB": {"Cu1": [0.55, -0.55], "Cu2": [0.55, -0.55]}, "with_spin_orbit": {"sizes_of_spin_moments_μB": {"Cu": 0.55}}, "without_it_on_the_same_k_points": {"sizes_of_spin_moments_μB": {"Cu": 0.55}}, "list_of_orders": [{"order": "the ground state's order (spins opposed in all of the Cu1–Cu2 pairs at 3.06 Å, all of the Cu2–Cu2 pairs at 3.16 Å, all of the Cu1–Cu1 pairs at 3.86 Å and all of the Cu2–Cu2 pairs at 3.86 Å)", "energy_meV_per_magnetic_atom": -134}, {"order": "spins opposed in all of the Cu1–Cu2 pairs at 3.06 Å, none of the Cu2–Cu2 pairs at 3.16 Å, all of the Cu1–Cu1 pairs at 3.86 Å and all of the Cu2–Cu2 pairs at 3.86 Å", "energy_meV_per_magnetic_atom": -133}, {"order": "spins opposed in none of the Cu1–Cu2 pairs at 3.06 Å, all of the Cu2–Cu2 pairs at 3.16 Å, all of the Cu1–Cu1 pairs at 3.86 Å and all of the Cu2–Cu2 pairs at 3.86 Å", "energy_meV_per_magnetic_atom": -132}, {"order": "parallel spins (0.3 μB on Cu)", "energy_meV_per_magnetic_atom": 0}]}, "structure": {"cell": {"a": 3.869, "c": 43.319}, "sites": [["Tl", "4e", 0, 0, 0.2762], ["Ra", "4e", 0, 0, 0.1551], ["Ca", "2a", 0, 0, 0], ["Ca", "4e", 0, 0, 0.0729], ["Cu", "4e", 0, 0, 0.393], ["Cu", "4e", 0, 0, 0.4636], ["O", "4e", 0, 0, 0.2293], ["O", "4e", 0, 0, 0.322], ["O", "8g", 0, 0.5, 0.0363], ["O", "8g", 0, 0.5, 0.1084]], "relaxed_in": "r²SCAN+U (U = 3 eV on Cu)", "starting_structure": "a guess, made by putting other elements into another crystal's structure, with its cell estimated from like compounds, by learned potentials and a fit to DFT's volumes"}, "ground_state": {"method": "r²SCAN+U", "program": "dft", "energy_above_hull_meV_per_atom": 16}, "notes_on_the_results": {"notes": ["By their coarse meshes of k-points, the list's energies can be several meV off.", "One compound that might be among its lowest competing phases, Tl₇Ra₈Ca₈Cu₁₂O₃₉ (structure by analogy, space group I4/mmm, with 74 atoms in its primitive cell), went uncalculated, so the energy above the hull may be too low.", "Spins are opposed in all of the Cu1–Cu2 pairs at 3.06 Å and in all of the Cu2–Cu2 pairs at 3.15 Å. The pairs that O bridges at over 140° are Cu–O–Cu at 3.87 Å (176 to 180°), all opposed.", "This is the lowest state found from 21 collinear starts. The list's distances and energies, per Cu, are from rougher runs with fewer k-points, on the structure relaxed from parallel spins. With the two compared states relaxed and with the full k-points, this state lies 142 meV per Cu below parallel spins. The list leaves out further states, from −131 up.", "The electrons with a U may settle in several states, and this is the lowest that a search found in this cell."]}}